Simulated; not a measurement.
{"formula": "CaCeAc2P4", "space_group": "P2/m", "property": "relaxed structure and formation energy", "method": {"name": "r²SCAN+rVV10", "program": "dft", "known_error": "On compounds with a large volume per atom in our tests, it missed measured formation enthalpies by 0.06 eV per atom and volumes by 1.7% on average."}, "notes": ["A learned potential took the relaxation's first steps, and DFT finished it. No distortion of lower symmetry was looked for, except any that an order of spins or orbitals brings, so the crystal may be unstable against one.", "The values with spin–orbit coupling rest on a further run, with no atom moved. All the others leave it out.", "The hull is built from a list of measured and predicted phases of these elements, in the same method. Most of those were relaxed by a learned potential and then loosely by DFT, which in a few left the potential's cell as it was.", "A label such as Ac1 counts that element's sites, in the structure's order.", "Our list of phases has no other structure of this formula, so none was compared.", "r²SCAN leaves the 4f electron of trivalent Ce at the Fermi level, which can make an insulator a metal. A partly filled 4f shell has several states in r²SCAN, and a calculation can end in one that is up to 0.1 eV per atom above the lowest.", "Actinium has no stable isotope, so this crystal is radioactive.", "Its two gaps alone don't show whether spin–orbit coupling has inverted the bands."], "caution": "Some of these results are doubtful; see the notes after them.", "structure": {"cell": {"a": 7.377, "b": 4.308, "c": 7.385, "beta": 109.29}, "sites": [["Ca", "1a", 0, 0, 0], ["Ce", "1f", 0, 0.5, 0.5], ["Ac", "1e", 0.5, 0.5, 0], ["Ac", "1g", 0.5, 0, 0.5], ["P", "2m", 0.2287, 0, 0.7365], ["P", "2n", 0.2326, 0.5, 0.2554]], "relaxed_in": "r²SCAN+rVV10", "before_relaxation": {"source": "a calculated one from the Alexandria database", "space_group": "P2/m", "cell": {"a": 7.391, "b": 4.316, "c": 7.402, "beta": 109.33}, "sites": [["Ca", "1a", 0, 0, 0], ["Ce", "1f", 0, 0.5, 0.5], ["Ac", "1e", 0.5, 0.5, 0], ["Ac", "1g", 0.5, 0, 0.5], ["P", "2m", 0.2292, 0, 0.7362], ["P", "2n", 0.2332, 0.5, 0.2561]]}}, "values": {"formation_energy_eV_per_atom": -1.575, "energy_above_hull_meV_per_atom": 55, "cohesive_energy_eV_per_atom": 5.13, "band_gap_eV": 0.28, "gap_is_direct": true, "least_direct_gap_eV": 0.28, "density_g_per_cm3": 5.68, "volume_Å3_per_atom": 27.69, "magnetic_order": "none", "formation_energy_with_spin_orbit_eV_per_atom": -1.578, "band_gap_with_spin_orbit_eV": 0.21, "least_direct_gap_with_spin_orbit_eV": 0.21, "dimensions_of_bonding": 3, "is_polar": false, "nearest_neighbours_Å": {"Ce–P": 2.87, "Ca–P": 2.97, "Ac–P": 3.06}, "neighbours": {"Ca": "6 P (2 at 2.97 and 4 at 3.00 Å) [CaP₆ octahedron, angles 85 to 95°]", "Ce": "6 P (2 at 2.87 and 4 at 2.93 Å) [CeP₆ octahedron, angles 85 to 95°]", "Ac1": "6 P (4 at 3.14 and 2 at 3.15 Å) [AcP₆ octahedron, angles 87 to 93°]", "Ac2": "6 P (2 at 3.06 and 4 at 3.07 Å) [AcP₆ octahedron, angles 86 to 94°]", "P1": "2 Ce at 2.93 Å, 1 Ca at 2.97 Å and 3 Ac (1 at 3.06 and 2 at 3.14 Å)", "P2": "1 Ce at 2.87 Å, 2 Ca at 3.00 Å and 3 Ac (2 at 3.07 and 1 at 3.15 Å)"}, "lowest_mixture_of_other_formulas": [{"formula": "AcP", "space_group": "Fm-3m", "share_of_atoms": 0.5, "formation_energy_eV_per_atom": -1.746, "structure_is_by_analogy": true}, {"formula": "CaCe5P6", "space_group": "C2/m", "share_of_atoms": 0.3, "formation_energy_eV_per_atom": -1.667, "structure_is_from": "Alexandria"}, {"formula": "CaP", "space_group": "P-62m", "share_of_atoms": 0.2, "formation_energy_eV_per_atom": -1.288, "structure_is_from": "the Materials Project"}], "energy_above_that_mixture_meV_per_atom": 55}, "notes_on_the_results": {"notes": ["With a gap as narrow as this crystal's, r²SCAN+rVV10 can put the wrong valley lowest, as it does in Ge.", "Through its 6 P, Ca shares edges with 2 Ca, 4 Ce and 6 Ac, and corners with 6 Ac. Through its 6 P, Ce shares edges with 4 Ca, 2 Ce and 6 Ac, and corners with 6 Ac. Through its 6 P, Ac1 shares edges with 4 Ca, 2 Ce and 6 Ac, and corners with 6 Ce. Through its 6 P, Ac2 shares edges with 2 Ca, 4 Ce and 6 Ac, and corners with 6 Ca.", "The formation energy is relative to fcc Ca, fcc Ce, fcc Ac and black P (measured enthalpies usually start from red P or else from white P, which lies higher).", "No lower state came from starting with parallel or opposed spins.", "The band gap is direct, at Γ.", "In r²SCAN+rVV10, a gap as narrow as this crystal's is often half the real one, or less.", "Its Ce comes out tetravalent, with no moment, which is doubtful in a compound without N, O, F or Cl: in our tests Ce was trivalent in all 30 such compounds that had a gap and a measured structure, though most of their formulas ask for that. So the real crystal, if it exists, may have moments on Ce, and then a narrower gap or none, whatever the method's usual error."]}, "run_times": {"relaxation_and_ground_state": ["The learned potential PET-MAD, first guess at the structure, which DFT may not use (8 atoms): 17 s on 4 vCPUs (AMD EPYC).", "r²SCAN+rVV10 single point, 10 runs (8 atoms): from 27 s (54 k-points, spin-polarised, light settings) to 2.1 min (48 k-points, spin-polarised) on 4 vCPUs (Intel Xeon), summing to 8.6 min.", "r²SCAN+rVV10 single point, 8 runs: from 29 s (16 atoms, 3×3×3 k-mesh, spin-polarised, light settings) to 72 s (16 atoms, 24 k-points, spin-polarised, light settings) on 16 vCPUs (Intel Xeon), summing to 6.1 min.", "r²SCAN+rVV10 relaxation (8 atoms, 96 k-points, 5 steps): 78 s on 16 vCPUs (Intel Xeon).", "r²SCAN+rVV10 single point with band energies (8 atoms, 120 k-points, bands at 191 k-points): 39 s on 16 vCPUs (Intel Xeon).", "r²SCAN+rVV10 single point with band energies (8 atoms, 120 k-points, bands at 5 k-points): 51 s on 4 vCPUs (Intel Xeon).", "r²SCAN+rVV10+SOC single point with band energies, 2 runs (8 atoms, 54 k-points): 64 s (bands at 12 k-points) and 2.4 min (with a search for the band edges over many further k-points) on 16 vCPUs (Intel Xeon).", "Together these used 3.7 vCPU-hours."]}}